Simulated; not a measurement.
{"formula": "Sr2MgMoO6", "space_group": "I4/m", "property": "doping limits", "method": {"name": "r²SCAN supercells of the charged native defects, at one k-point, corrected for their size, and set against HSE06's band edges", "program": "VASP 6.6.1, with our DFT code for the band edges and the permittivity, and pydefect 0.10.1 for the correction", "known_error": "Where two crystals' limits differed by 0.75 eV or more, the one with the lower value had reached the higher measured carrier density in 26 of 26 p-type pairs, mostly against three oxides, and 36 of 47 n-type ones, and in wide gaps the limits can be too hopeful by 0.7 eV or more."}, "notes": ["The limits are from vacancies of Sr, Mg, Mo and O; the vacancy of a whole MoO₆ ion; interstitial Sr, Mg, Mo and O; the antisites O on Sr, O on Mg, O on Mo, Sr on O, Mg on O, Mo on O, Mo on Sr, Mo on Mg, Sr on Mo and Mg on Mo. Net charges are in brackets, with any spin. With its electrons paired, each is taken at its usual charges, or, if it has none, at growing charges of both signs, up to one that is too great for it, and beyond 4 only as far as its ions' full charges lead. Unpaired electrons are tried where one of those states has a level for them. A listed state needn't be the defect's stable one anywhere in the gap, and at a high charge may include carriers that the host traps beside it. No molecular ion was calculated as an interstitial. The supercell has 60 atoms, and its images lie 9.6 Å apart. There, at one mean-value k-point, away from Γ, VASP relaxed 143 defect structures with PBEsol, and then, with r²SCAN, each defect's best at each charge that it held. A relaxation stops, often at its first step in the second functional, once it is predicted to gain under 4 meV more in the first or 8 meV in the second, and that gain is counted. One that runs out of steps may have up to 50 meV left. The size correction (after Kumagai and Oba) uses a static permittivity of 21 to 25 by axis.", "A limit is the Fermi level at which the first of these native defects costs nothing, and says nothing of whether a dopant dissolves or is shallow.", "Aligned by the mean electrostatic potential, HSE06's valence-band top lies 0.73 eV below r²SCAN's, and its conduction-band bottom 0.24 eV above r²SCAN's, whose gap is 2.57 eV with the supercell's settings. HSE06 can make a gap this wide too narrow, and both limits too hopeful. In our tests the limits were up to 0.7 eV too hopeful in main-group oxides and nitrides, and the gaps fell shortest in salts, while those of titanates and a tantalate were about right. The chemical potentials are bounded by the crystal's competing phases, calculated in our DFT code with r²SCAN at 0 K, and by O₂ at 1000 K and 1 bar, with free energies from CODATA and the NIST-JANAF tables. Any lower form of its own formula is ignored.", "The remaining notes are on the crystal's structure and ground state.", "A measured crystal that otherwise matches it is reported with a distortion to a lower symmetry, which the calculated one lacks.", "The gap in r²SCAN is typically 20 to 30% too narrow, by our tests."], "caution": "Some of these results are doubtful; see the notes after them.", "values": {"host_band_gap_eV": 3.54, "p_type_limit_above_valence_band_eV": 1.77, "n_type_limit_below_conduction_band_eV": -0.82, "growth_for_these_limits": "the best for each doping", "are_only_lower_bounds": true}, "structure": {"cell": {"a": 5.559, "c": 7.959}, "sites": [["Sr", "4d", 0, 0.5, 0.25], ["Mg", "2a", 0, 0, 0], ["Mo", "2b", 0, 0, 0.5], ["O", "4e", 0, 0, 0.259], ["O", "8h", 0.2239, 0.2946, 0]], "relaxed_in": "r²SCAN", "starting_structure": "a measured one from the Crystallography Open Database"}, "ground_state": {"method": "r²SCAN", "program": "our DFT code", "energy_above_hull_meV_per_atom": 0, "magnetic_order": "none"}, "notes_on_the_results": {"notes": ["p-type limit: 1.77 eV, counted from the valence-band top into the gap. With the Fermi level there, Mo on Mg (4+) costs nothing. This is in the growth that favours p-type doping most, with chemical potentials, counted from the elements at 0 K, of −4.85 eV for Sr, −4.85 eV for Mg, −7.83 eV for Mo and −1.10 eV for O, in equilibrium with O₂ gas at 1000 K and 1 bar, solid MgO from the Materials Project and solid SrO from the Materials Project.", "In that growth, with the Fermi level at the valence-band top, the formation energies, in the order in which the donors would pin it, are −7.08 eV for Mo on Mg (4+), −2.45 eV for the O vacancy (2+), −4.42 eV for the MoO₆ vacancy (6+), −1.77 eV for Mo on Sr (4+), −1.29 eV for Mg on O (4+), −0.47 eV for Mo on O (8+), −0.22 eV for interstitial Mo (6+), 0.16 eV for Mo on O (7+, spin 1/2), 0.31 eV for Sr on O (4+), 0.28 eV for Mo on Sr (3+, spin 1/2), 0.81 eV for interstitial Mo (5+, spin 1/2), 1.17 eV for Mo on O (6+), 0.57 eV for interstitial Mg (2+), 1.36 eV for Mg on O (3+, spin 1/2), 2.76 eV for Mo on O (5+, spin 1/2), 2.87 eV for Sr on O (3+, spin 1/2), 3.00 eV for interstitial Sr (3+, spin 1/2), 5.36 eV for Mo on O (4+), 2.76 eV for interstitial Sr (2+), 4.51 eV for O on Mo (3+, spin 1/2), 6.05 eV for O on Mo (4+), 3.44 eV for O on Mg (2+), 4.84 eV for Mg on O (2+), 7.65 eV for Mo on O (3+, spin 1/2), 6.01 eV for O on Mo (2+), 4.31 eV for O on Mg (+, spin 1/2), 4.83 eV for O on Sr (+, spin 1/2), 10.35 eV for Mo on O (2+), 7.65 eV for O on Mo (+, spin 1/2) and 13.44 eV for Mo on O (+, spin 1/2). Where a defect costs more at a greater charge, by these energies it never takes that charge with the Fermi level in the gap. For a lower form of O on Mo (4+), a lower form of Sr on O (4+) and a lower form of Mo on O (5+, spin 1/2) there is only a rough estimate from PBEsol, by which each would pin the Fermi level later. Mo on Mg (4+) has 6 O at 1.91 Å, where Mg had 6 O at 2.06 Å.", "n-type limit: −0.82 eV, counted from the conduction-band bottom into the gap, and so inside the band. Only with the Fermi level there would the Mg vacancy (2−) and Mg on Mo (4−) cost nothing. This is in the growth that favours n-type doping most, with chemical potentials, counted from the elements at 0 K, of −2.31 eV for Sr, −2.51 eV for Mg, 0.00 eV for Mo and −3.64 eV for O, in equilibrium with elemental Mo and solid SrO from the Materials Project.", "In that growth, with the Fermi level at the conduction-band bottom, the formation energies, in the order in which the acceptors would pin it, are 1.64 eV for the Mg vacancy (2−), 3.27 eV for Mg on Mo (4−), 1.97 eV for the Sr vacancy (2−), 8.46 eV for the Mo vacancy (6−), 4.72 eV for Mg on Mo (3−, spin 1/2), 6.74 eV for Sr on Mo (4−), 9.47 eV for the Mo vacancy (5−, spin 1/2), 3.84 eV for interstitial O (2−), 13.72 eV for O on Mo (6−), 8.09 eV for Sr on Mo (3−, spin 1/2), 13.95 eV for O on Mo (5−, spin 1/2), 6.55 eV for O on Mg (2−), 6.84 eV for O on Sr (2−), 14.57 eV for O on Mo (4−), 4.46 eV for interstitial O (−, spin 1/2), 14.92 eV for O on Mo (3−, spin 1/2), 16.87 eV for O on Mo (2−), 8.74 eV for O on Mg (−, spin 1/2), 9.19 eV for O on Sr (−, spin 1/2) and 17.98 eV for O on Mo (−, spin 1/2). For O on Mg (4−) there is only a rough estimate from PBEsol, by which it would pin the Fermi level later. Around the Mg vacancy (2−), its 6 nearest O (at first 2.06 Å away) move about 0.1 Å outwards.", "O on Sr (2+), O on Mg (4+) and O on Mg (3+) are left out, since each doesn't hold that charge here, and takes electrons from the valence band or from distant atoms. The O vacancy (+), interstitial Sr (+), interstitial Mg (+), Sr on O (2+), O on Sr (4−), O on Sr (3−), O on Mo (8−), O on Mo (7−), Sr on O (2−), Sr on O (−), Mg on O (2−), Mg on O (−), Mo on O (2−) and Mo on O (−) are left out, since each doesn't hold that charge here, and gives electrons to the conduction band or to distant atoms. Whether a defect holds a charge was tested only in PBEsol or r²SCAN, so a state that is left out might be held with the Fermi level between r²SCAN's band edge and HSE06's. The n-type limit lies beyond r²SCAN's own band edge, so such a state could pin the Fermi level sooner. A hole or an electron in a wide orbital that is made of a band's own states is taken to move with that band's edge from r²SCAN to HSE06. The formation energies above include that change, which is 0.73 eV for interstitial Sr (3+, spin 1/2) and 1.46 eV for O on Mo (4+). Far inside a band, a charge state that wasn't calculated can form first. So may one that the defect doesn't hold at the band's edge. Such a limit can therefore be too hopeful, by up to about 1 eV.", "A self-trapped electron in the perfect crystal, which isn't counted here, costs nothing with the Fermi level 0.34 eV below the conduction-band bottom, so by this method it pins the Fermi level there first.", "The remaining notes are on the crystal's structure and ground state.", "The crystal's relaxation began in space group P-1 with 10 atoms in the primitive cell, and ended within 0.03 Å of the higher symmetry of space group I4/m."]}, "run_times": {"this_property": ["Our DFT code, r²SCAN single point (10 atoms, 4×4×4 k-mesh): 7 s on 4 vCPUs (AMD EPYC).", "Our DFT code, r²SCAN single point (10 atoms, 7×7×7 k-mesh): 10 s on 16 vCPUs (AMD EPYC).", "Our DFT code, HSE06 single point with band energies (10 atoms, 4×4×4 k-mesh, bands at 1 k-point): 35 s on 16 vCPUs (AMD EPYC).", "Our DFT code, r²SCAN single point with band energies (10 atoms, 210 k-points, bands at 4 k-points): 16 s on 4 vCPUs (AMD EPYC).", "Our DFT code, r²SCAN DFPT Γ-point phonons, permittivity and Born charges with their ground state (10 atoms, 5×5×5 k-mesh, further k-points of its own for the field's response): 34 s on 16 vCPUs (AMD EPYC).", "pydefect, finite-size charge corrections, 195 runs: 2 to 3 s each on 4 vCPUs (AMD EPYC), summing to 8.3 min.", "Its runs, timed or not, include those on the perfect crystal, and any on an element, but not those behind its hull of competing phases."]}}